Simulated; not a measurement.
{"formula": "La6TeO12", "space_group": "R-3", "property": "band gap", "method": {"name": "HSE06, without phonons or spin–orbit coupling, but for the values that name the coupling", "program": "dft"}, "notes": ["HSE06's band edges were sought on its k-mesh, at points where the ground state's bands lie at or near their edges, and where its own levels pointed to a narrower gap. So a place that symmetry doesn't fix is usually taken from those bands, and is only rough.", "The change that spin–orbit coupling makes to the gap is from HSE06 made self-consistent with it.", "Coordinates of k are in the reciprocal axes of the conventional cell."], "values": {"band_gap_eV": 4.58, "gap_type": "indirect", "valence_top_at": "zone-boundary point k = (0.5, 0.5, 0)", "conduction_bottom_at": "Γ", "least_direct_gap_eV": 4.72, "least_direct_gap_at": "near k = (0.08, 0.03, 0)", "band_gap_with_spin_orbit_eV": 4.58, "least_direct_gap_with_spin_orbit_eV": 4.71}, "structure": {"cell": {"a": 10.354, "c": 9.928}, "sites": [["La", "18f", 0.0462, 0.2537, 0.649], ["Te", "3a", 0, 0, 0], ["O", "18f", 0.0364, 0.2278, 0.4049], ["O", "18f", 0.0415, 0.176, 0.8932]], "relaxed_in": "r²SCAN", "starting_structure": "a calculated one from the Open Quantum Materials Database"}, "ground_state": {"method": "r²SCAN", "program": "dft", "energy_above_hull_meV_per_atom": 0, "band_gap_eV": 3.57, "band_gap_with_spin_orbit_eV": 3.57, "magnetic_order": "none"}, "notes_on_the_results": {"on_the_method": {"known_error": "In our tests on crystals other than halides to which it gave 4 to 6 eV, HSE06 missed 14 measured band gaps by 0.4 eV on average, nearly always too narrow, and 28 edges of absorption by as much, either way."}}, "run_times": {"this_property": ["HSE06 single point with band energies, 2 runs (19 atoms, 3×3×3 k-mesh): 22 s (bands at 2 k-points) and 26 s (bands at 5 k-points) on 16 vCPUs (AMD EPYC).", "HSE06+SOC single point with band energies (19 atoms, 3×3×3 k-mesh, bands at 2 k-points): 2.3 min on 32 vCPUs (AMD EPYC).", "Together these used 85 vCPU-minutes."]}}